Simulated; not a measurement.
{"material": "amorphous Si₀.₈Hf₀.₂O₂ on Si", "family": "amorphous insulators on silicon, germanium and other cubic channels", "design": {"channel": "Si", "host": "Si", "guest": "Hf", "share": 0.2, "nitrogen": 0}, "what": "one periodic stack of amorphous Si₀.₈Hf₀.₂O₂ and Si(001), with two interfaces", "formula": "Hf8O96Si120", "method": "A stack is periodic, with two abrupt interfaces on Si(001), and has no native oxide, interlayer, hydrogen or fixed charge. The insulator has just enough extra anions to take the electrons of the faces' cut bonds. The insulator was melted and quenched between the faces by the learned potential PET-MAD, with every mass set to 25 u, under restraints that keep the channel whole, its back bonds free of anions, the anions apart and the film unpolarised. Then r²SCAN relaxed it for up to about eight steps at one k-point, with the channel's inner planes held, and lined up the two sides by the potentials at their atoms. The insulator's edges are medians over 6 cells of the glass alone, which PET-MAD quenched and r²SCAN relaxed. They are from PBE0 with 1/ε∞ of exact exchange, in one snapshot of PET-MAD's zero-point and 300 K vibrations. The channel's edges are HSE06's at r²SCAN's lattice, with the valence edge raised as spin–orbit coupling raises r²SCAN's. The code is our DFT code, but for the channel's lattice and spin–orbit shift and the glass's ε∞, which are VASP's.", "check_against_measurements": {"summary": "This method failed its check, against internal photoemission from one group on 12 channels and photoemission from seven groups on silicon. Between channels, a change in the insulator's conduction edge over the channel's valence edge was 0.68 eV off (root mean square), where 0.5 was allowed and predicting no change gives 0.70. A change of insulator was 0.69 eV off for electrons, against 0.64, and 0.87 for holes, against 0.92. Without silica, both were about twice as far off as predicting no change. Against internal photoemission, the conduction edges of insulators other than silica lay 0.5 eV too low on silicon, on average, and 0.5 eV too high on germanium. Barriers for holes were 0.7 eV too high on average, and Al₂O₃'s and HfO₂'s on silicon 0.9 to 2.3 eV too high. Nine of the alloy channels weren't compared, SiGe among them. The channel's gap, which the barrier for electrons subtracts, is unchecked, as are the density, the permittivity and the bonds.", "properties": {}}, "caveats": ["The potential feels no long-range field, and it sets where the ions near the interface end up, and so the interface's dipole. Melting eight pairs again in r²SCAN moved their mean barriers by up to 0.7 eV, and the standard errors leave that out.", "A stack has a gap if r²SCAN gives it over 0.3 eV at its one k-point. The others are averaged in, and the mean is unsound if they are the majority.", "By our own rule, a cell is partly crystallised if its cations' strongest Bragg peak is over half a perfect crystal's. Glassy ones have 0.15 to 0.4 of it, and some lie between.", "The hybrid's gaps of these glasses can miss those of real films by about 2 eV either way. Silica's is 9.9 eV against a measured 8.9 (Afanas'ev and Stesmans, 2000)."], "against_photoemission": "This very pair wasn't compared. In the check's Si₀.₆Hf₀.₄O₂ on Si, the insulator's conduction edge over the channel's valence edge is 0.28 eV above one group's measured value, and the barrier for holes is 1.22 eV above one group's measured value. In the check's SiO₂ on Si, the insulator's conduction edge over the channel's valence edge is 0.11 eV below the median of 3 series of measurements (whose values span 0.2 eV), and the barrier for holes is 1.13 eV above the median of 5 series of measurements (whose values span 0.5 eV). This design may miss by another amount.", "this_stack": {"electron_barrier_ev": 2.82, "hole_barrier_ev": 5.018, "r2scan_gap_at_one_k_point_ev": 0.815}, "mean_of_all_stacks": {"electron_barrier_ev": 2.682, "hole_barrier_ev": 5.157, "percent_with_a_gap": 100.0}, "partly_crystallised": false, "strongest_bragg_peak_of_the_cations": 0.224, "mean_atom_of_the_channel_faces": {"bonds_to_insulator_anions": 1.938, "bonds_to_insulator_cations": 0.0, "bonds_along_the_face": 0.0, "share_with_under_four_bonds": 0.062}, "largest_force_left_ev_angstrom": 0.253, "quench_ps": 13.8, "structure_from_learned_potential": {"lattice_angstrom": [[10.88, 0.0, 0.0], [0.0, 10.88, 0.0], [0.0, 0.0, 32.074]], "sites_fractional": [["Si", 0.9797, 0.0053, 0.4373], ["Si", 0.3069, 0.2926, 0.4334], ["Si", 0.0232, 0.509, 0.4152], ["Si", 0.2179, 0.7239, 0.4226], ["Si", 0.5157, 0.0062, 0.4274], ["Si", 0.7204, 0.2184, 0.4237], ["Si", 0.4979, 0.499, 0.4094], ["Si", 0.7071, 0.689, 0.4237], ["Si", 0.1437, 0.365, 0.3826], ["Si", 0.3755, 0.1246, 0.3876], ["Si", 0.1113, 0.8824, 0.3888], ["Si", 0.3639, 0.631, 0.3768], ["Si", 0.6287, 0.3635, 0.3774], ["Si", 0.8686, 0.1136, 0.3837], ["Si", 0.6225, 0.862, 0.3855], ["Si", 0.8681, 0.6159, 0.38], ["Si", 0.0007, 0.244, 0.3422], ["Si", 0.2442, 0.0019, 0.3439], ["Si", 0.9956, 0.7538, 0.3415], ["Si", 0.248, 0.4961, 0.337], ["Si", 0.494, 0.2417, 0.339], ["Si", 0.7455, 0.9907, 0.3407], ["Si", 0.4986, 0.7525, 0.3386], ["Si", 0.7491, 0.4942, 0.3369], ["Si", 0.125, 0.125, 0.2968], ["Si", 0.375, 0.375, 0.2968], ["Si", 0.125, 0.625, 0.2968], ["Si", 0.375, 0.875, 0.2968], ["Si", 0.625, 0.125, 0.2968], ["Si", 0.875, 0.375, 0.2968], ["Si", 0.625, 0.625, 0.2968], ["Si", 0.875, 0.875, 0.2968], ["Si", 0.0, 0.0, 0.2544], ["Si", 0.25, 0.25, 0.2544], ["Si", 0.0, 0.5, 0.2544], ["Si", 0.25, 0.75, 0.2544], ["Si", 0.5, 0.0, 0.2544], ["Si", 0.75, 0.25, 0.2544], ["Si", 0.5, 0.5, 0.2544], ["Si", 0.75, 0.75, 0.2544], ["Si", 0.125, 0.375, 0.212], ["Si", 0.375, 0.125, 0.212], ["Si", 0.125, 0.875, 0.212], ["Si", 0.375, 0.625, 0.212], ["Si", 0.625, 0.375, 0.212], ["Si", 0.875, 0.125, 0.212], ["Si", 0.625, 0.875, 0.212], ["Si", 0.875, 0.625, 0.212], ["Si", 0.0, 0.25, 0.1696], ["Si", 0.25, 0.0, 0.1696], ["Si", 0.0, 0.75, 0.1696], ["Si", 0.25, 0.5, 0.1696], ["Si", 0.5, 0.25, 0.1696], ["Si", 0.75, 0.0, 0.1696], ["Si", 0.5, 0.75, 0.1696], ["Si", 0.75, 0.5, 0.1696], ["Si", 0.125, 0.125, 0.1272], ["Si", 0.375, 0.375, 0.1272], ["Si", 0.125, 0.625, 0.1272], ["Si", 0.375, 0.875, 0.1272], ["Si", 0.625, 0.125, 0.1272], ["Si", 0.875, 0.375, 0.1272], ["Si", 0.625, 0.625, 0.1272], ["Si", 0.875, 0.875, 0.1272], ["Si", 0.003, 0.0045, 0.0823], ["Si", 0.2495, 0.2488, 0.0849], ["Si", 0.9915, 0.5135, 0.0852], ["Si", 0.2459, 0.7528, 0.0838], ["Si", 0.4987, 0.0063, 0.0867], ["Si", 0.7558, 0.2473, 0.0832], ["Si", 0.5043, 0.5006, 0.0853], ["Si", 0.7522, 0.7475, 0.0854], ["Si", 0.1215, 0.3879, 0.0475], ["Si", 0.3805, 0.1295, 0.0422], ["Si", 0.125, 0.8772, 0.0387], ["Si", 0.3922, 0.644, 0.0439], ["Si", 0.6332, 0.3794, 0.0433], ["Si", 0.8907, 0.1376, 0.0366], ["Si", 0.6382, 0.8901, 0.0489], ["Si", 0.8744, 0.6362, 0.0374], ["Si", 0.9949, 0.3051, 0.9956], ["Si", 0.2816, 0.9796, 0.0016], ["Si", 0.974, 0.7866, 0.9928], ["Si", 0.2836, 0.4862, 0.0159], ["Si", 0.4865, 0.2802, 0.0026], ["Si", 0.7669, 0.9934, 0.0013], ["Si", 0.504, 0.7935, 0.0045], ["Si", 0.766, 0.4871, 0.9979], ["O", 0.1881, 0.4895, 0.8135], ["Si", 0.8167, 0.7729, 0.6443], ["O", 0.0399, 0.1262, 0.4608], ["Si", 0.1396, 0.7162, 0.7421], ["O", 0.7376, 0.0307, 0.8964], ["O", 0.3226, 0.2313, 0.5658], ["O", 0.1142, 0.6175, 0.4322], ["Hf", 0.2203, 0.704, 0.5249], ["Si", 0.4711, 0.1388, 0.7617], ["Si", 0.5083, 0.9224, 0.7105], ["O", 0.5912, 0.5698, 0.676], ["O", 0.8775, 0.3929, 0.9836], ["O", 0.9613, 0.3846, 0.7418], ["Si", 0.2432, 0.9214, 0.5819], ["O", 0.6209, 0.6118, 0.5294], ["Si", 0.5694, 0.5747, 0.794], ["Si", 0.7968, 0.0083, 0.8518], ["Si", 0.0837, 0.4758, 0.8502], ["O", 0.0904, 0.3086, 0.9564], ["O", 0.7401, 0.8847, 0.6218], ["O", 0.8128, 0.3693, 0.6269], ["Si", 0.2978, 0.5895, 0.8082], ["O", 0.5859, 0.7516, 0.965], ["O", 0.2389, 0.8424, 0.6254], ["Si", 0.6385, 0.6749, 0.7083], ["Si", 0.8734, 0.2563, 0.742], ["O", 0.6684, 0.057, 0.9726], ["O", 0.1398, 0.846, 0.5555], ["O", 0.1825, 0.0583, 0.8815], ["O", 0.1185, 0.357, 0.8776], ["Si", 0.2307, 0.4474, 0.6488], ["O", 0.3788, 0.6429, 0.545], ["O", 0.6, 0.9806, 0.6764], ["O", 0.3789, 0.4482, 0.6559], ["Si", 0.0906, 0.974, 0.8547], ["O", 0.4254, 0.5476, 0.7848], ["O", 0.4267, 0.0428, 0.9081], ["O", 0.9526, 0.8375, 0.6416], ["O", 0.2919, 0.2364, 0.9197], ["O", 0.2, 0.5867, 0.6307], ["O", 0.6175, 0.1159, 0.4344], ["O", 0.4496, 0.4196, 0.5295], ["Si", 0.4775, 0.5566, 0.644], ["Hf", 0.0731, 0.0082, 0.7529], ["O", 0.4616, 0.1601, 0.8113], ["O", 0.762, 0.7428, 0.6911], ["Si", 0.8226, 0.2286, 0.6463], ["Hf", 0.9523, 0.2739, 0.4825], ["O", 0.7793, 0.2566, 0.4689], ["Si", 0.1088, 0.7221, 0.9061], ["O", 0.8195, 0.779, 0.539], ["O", 0.156, 0.0498, 0.6996], ["O", 0.6948, 0.5388, 0.9567], ["O", 0.3896, 0.8797, 0.9904], ["O", 0.8152, 0.6447, 0.8231], ["Hf", 0.5228, 0.0111, 0.5302], ["O", 0.5827, 0.6983, 0.8215], ["O", 0.3262, 0.1477, 0.6484], ["O", 0.6459, 0.4588, 0.8132], ["O", 0.2926, 0.2717, 0.4845], ["O", 0.7157, 0.1384, 0.63], ["Si", 0.2616, 0.7142, 0.6506], ["Si", 0.2886, 0.0875, 0.9149], ["Hf", 0.9878, 0.991, 0.6089], ["O", 0.238, 0.6999, 0.7801], ["O", 0.4083, 0.4051, 0.4358], ["O", 0.994, 0.3462, 0.5363], ["O", 0.9386, 0.5181, 0.6751], ["O", 0.1733, 0.0597, 0.5959], ["O", 0.8051, 0.636, 0.6222], ["O", 0.0237, 0.7363, 0.9478], ["O", 0.9066, 0.9297, 0.4746], ["O", 0.6618, 0.5965, 0.7516], ["O", 0.536, 0.7775, 0.7181], ["O", 0.5021, 0.1854, 0.5171], ["Si", 0.1922, 0.3431, 0.9206], ["O", 0.7447, 0.102, 0.8175], ["O", 0.5765, 0.2348, 0.7504], ["Si", 0.2533, 0.1976, 0.6081], ["O", 0.3378, 0.615, 0.8561], ["O", 0.3706, 0.9431, 0.6916], ["O", 0.6149, 0.2528, 0.8754], ["O", 0.4075, 0.6884, 0.6465], ["O", 0.7656, 0.7005, 0.4697], ["Hf", 0.6304, 0.2439, 0.8143], ["O", 0.7575, 0.8685, 0.8381], ["Si", 0.7608, 0.6555, 0.5178], ["O", 0.6903, 0.6933, 0.8937], ["Si", 0.0321, 0.4807, 0.7116], ["O", 0.9555, 0.4429, 0.8291], ["O", 0.5151, 0.9947, 0.7536], ["O", 0.9459, 0.1489, 0.6336], ["Si", 0.8322, 0.9192, 0.5199], ["O", 0.9459, 0.1341, 0.7536], ["O", 0.5937, 0.5919, 0.4335], ["Hf", 0.828, 0.4913, 0.7919], ["O", 0.3457, 0.1536, 0.7327], ["O", 0.2133, 0.7204, 0.6979], ["O", 0.5375, 0.2556, 0.9577], ["O", 0.8532, 0.5423, 0.5272], ["O", 0.9483, 0.0153, 0.8535], ["O", 0.0964, 0.8355, 0.8744], ["Si", 0.3931, 0.2818, 0.5236], ["O", 0.7858, 0.3109, 0.7778], ["Si", 0.7137, 0.7313, 0.8451], ["Si", 0.4959, 0.5509, 0.5491], ["O", 0.2668, 0.4735, 0.9262], ["O", 0.1604, 0.4316, 0.6933], ["O", 0.0501, 0.8322, 0.745], ["O", 0.4766, 0.5893, 0.9213], ["O", 0.817, 0.2459, 0.696], ["O", 0.5548, 0.0082, 0.5921], ["O", 0.5283, 0.529, 0.598], ["O", 0.1437, 0.9867, 0.8075], ["O", 0.3592, 0.9363, 0.5534], ["O", 0.2623, 0.7586, 0.4693], ["Si", 0.9853, 0.4932, 0.5451], ["O", 0.4707, 0.9545, 0.4715], ["O", 0.9125, 0.9952, 0.5548], ["O", 0.8676, 0.8899, 0.9839], ["O", 0.0745, 0.5976, 0.8799], ["O", 0.9759, 0.4268, 0.454], ["O", 0.9856, 0.507, 0.5951], ["Si", 0.3356, 0.5949, 0.9063], ["O", 0.6976, 0.976, 0.5161], ["O", 0.373, 0.3818, 0.9985], ["O", 0.1878, 0.3272, 0.6215], ["O", 0.2508, 0.7078, 0.9233], ["O", 0.0478, 0.5962, 0.7427], ["Hf", 0.5912, 0.1248, 0.9169], ["Si", 0.8783, 0.5053, 0.6293], ["Si", 0.6484, 0.0041, 0.6296], ["O", 0.0997, 0.5719, 0.5268], ["Si", 0.6129, 0.6413, 0.9324], ["Si", 0.3003, 0.0754, 0.6927], ["O", 0.2291, 0.0325, 0.9582]]}, "structure_after_r2scan": {"lattice_angstrom": [[10.88, 0.0, 0.0], [0.0, 10.88, 0.0], [0.0, 0.0, 32.074]], "sites_fractional": [["Si", 0.9738, 0.0056, 0.4335], ["Si", 0.3067, 0.2922, 0.4325], ["Si", 0.0188, 0.5081, 0.4134], ["Si", 0.2104, 0.7218, 0.4228], ["Si", 0.5097, 0.0072, 0.424], ["Si", 0.7157, 0.2166, 0.4246], ["Si", 0.4941, 0.4997, 0.4092], ["Si", 0.7061, 0.6874, 0.4219], ["Si", 0.1432, 0.3658, 0.3826], ["Si", 0.3728, 0.1275, 0.3857], ["Si", 0.1097, 0.8824, 0.3884], ["Si", 0.3601, 0.6324, 0.3776], ["Si", 0.6266, 0.3639, 0.3784], ["Si", 0.8642, 0.1171, 0.3826], ["Si", 0.622, 0.862, 0.3854], ["Si", 0.8659, 0.6159, 0.3784], ["Si", 0.0007, 0.2452, 0.3417], ["Si", 0.2434, 0.0009, 0.3429], ["Si", 0.9953, 0.7532, 0.3408], ["Si", 0.2483, 0.4962, 0.3369], ["Si", 0.495, 0.2433, 0.3385], ["Si", 0.744, 0.9904, 0.3399], ["Si", 0.4973, 0.7514, 0.3387], ["Si", 0.7469, 0.4919, 0.3366], ["Si", 0.125, 0.125, 0.2968], ["Si", 0.375, 0.375, 0.2968], ["Si", 0.125, 0.625, 0.2968], ["Si", 0.375, 0.875, 0.2968], ["Si", 0.625, 0.125, 0.2968], ["Si", 0.875, 0.375, 0.2968], ["Si", 0.625, 0.625, 0.2968], ["Si", 0.875, 0.875, 0.2968], ["Si", 0.0, 0.0, 0.2544], ["Si", 0.25, 0.25, 0.2544], ["Si", 0.0, 0.5, 0.2544], ["Si", 0.25, 0.75, 0.2544], ["Si", 0.5, 0.0, 0.2544], ["Si", 0.75, 0.25, 0.2544], ["Si", 0.5, 0.5, 0.2544], ["Si", 0.75, 0.75, 0.2544], ["Si", 0.125, 0.375, 0.212], ["Si", 0.375, 0.125, 0.212], ["Si", 0.125, 0.875, 0.212], ["Si", 0.375, 0.625, 0.212], ["Si", 0.625, 0.375, 0.212], ["Si", 0.875, 0.125, 0.212], ["Si", 0.625, 0.875, 0.212], ["Si", 0.875, 0.625, 0.212], ["Si", 0.0, 0.25, 0.1696], ["Si", 0.25, 0.0, 0.1696], ["Si", 0.0, 0.75, 0.1696], ["Si", 0.25, 0.5, 0.1696], ["Si", 0.5, 0.25, 0.1696], ["Si", 0.75, 0.0, 0.1696], ["Si", 0.5, 0.75, 0.1696], ["Si", 0.75, 0.5, 0.1696], ["Si", 0.125, 0.125, 0.1272], ["Si", 0.375, 0.375, 0.1272], ["Si", 0.125, 0.625, 0.1272], ["Si", 0.375, 0.875, 0.1272], ["Si", 0.625, 0.125, 0.1272], ["Si", 0.875, 0.375, 0.1272], ["Si", 0.625, 0.625, 0.1272], ["Si", 0.875, 0.875, 0.1272], ["Si", 0.0037, 0.0028, 0.0821], ["Si", 0.2503, 0.2471, 0.0852], ["Si", 0.9921, 0.5121, 0.0853], ["Si", 0.2471, 0.7509, 0.0841], ["Si", 0.5, 0.0042, 0.0862], ["Si", 0.7563, 0.2464, 0.0831], ["Si", 0.5054, 0.4985, 0.085], ["Si", 0.7521, 0.7471, 0.085], ["Si", 0.1203, 0.3841, 0.0479], ["Si", 0.378, 0.1261, 0.0421], ["Si", 0.1242, 0.8719, 0.0385], ["Si", 0.393, 0.6427, 0.0436], ["Si", 0.6307, 0.3746, 0.0424], ["Si", 0.8905, 0.1351, 0.0365], ["Si", 0.6385, 0.888, 0.0474], ["Si", 0.8727, 0.6323, 0.0372], ["Si", 0.9932, 0.3016, 0.9966], ["Si", 0.2803, 0.9744, 0.0019], ["Si", 0.9734, 0.7798, 0.9925], ["Si", 0.2875, 0.4795, 0.0185], ["Si", 0.4833, 0.2744, 0.0019], ["Si", 0.7704, 0.99, 0.0005], ["Si", 0.5043, 0.79, 0.0032], ["Si", 0.7646, 0.4828, 0.9979], ["O", 0.1884, 0.4693, 0.8138], ["Si", 0.8155, 0.7459, 0.6404], ["O", 0.0347, 0.1211, 0.46], ["Si", 0.1328, 0.6955, 0.7401], ["O", 0.7125, 0.9981, 0.8924], ["O", 0.3259, 0.2289, 0.566], ["O", 0.107, 0.6158, 0.4329], ["Hf", 0.2332, 0.7186, 0.5274], ["Si", 0.4824, 0.123, 0.7581], ["Si", 0.5071, 0.903, 0.7061], ["O", 0.5834, 0.5508, 0.6737], ["O", 0.876, 0.3885, 0.9834], ["O", 0.9584, 0.3608, 0.7366], ["Si", 0.221, 0.9176, 0.5841], ["O", 0.6293, 0.5976, 0.5278], ["Si", 0.5676, 0.5556, 0.7914], ["Si", 0.7891, 0.9855, 0.8506], ["Si", 0.0797, 0.4593, 0.8492], ["O", 0.0871, 0.3007, 0.9568], ["O", 0.7606, 0.8787, 0.6167], ["O", 0.8121, 0.3436, 0.6211], ["Si", 0.2953, 0.5713, 0.807], ["O", 0.581, 0.7455, 0.9627], ["O", 0.2339, 0.8293, 0.625], ["Si", 0.6311, 0.6565, 0.7054], ["Si", 0.8662, 0.2355, 0.737], ["O", 0.6767, 0.0527, 0.9695], ["O", 0.0993, 0.8593, 0.562], ["O", 0.1767, 0.0412, 0.8809], ["O", 0.1063, 0.3411, 0.8778], ["Si", 0.2249, 0.4361, 0.6459], ["O", 0.3863, 0.6298, 0.5383], ["O", 0.5994, 0.941, 0.669], ["O", 0.3731, 0.4343, 0.6524], ["Si", 0.0806, 0.9587, 0.8553], ["O", 0.4226, 0.5301, 0.7828], ["O", 0.4203, 0.0309, 0.9072], ["O", 0.9542, 0.7963, 0.6366], ["O", 0.284, 0.2233, 0.9178], ["O", 0.1955, 0.5751, 0.6278], ["O", 0.6109, 0.1151, 0.4354], ["O", 0.4632, 0.4019, 0.5269], ["Si", 0.4717, 0.5423, 0.6408], ["Hf", 0.0656, 0.9906, 0.7509], ["O", 0.4706, 0.1387, 0.808], ["O", 0.7517, 0.7259, 0.6861], ["Si", 0.8144, 0.2017, 0.6405], ["Hf", 0.951, 0.2717, 0.4811], ["O", 0.7757, 0.253, 0.4699], ["Si", 0.1036, 0.7065, 0.9051], ["O", 0.8193, 0.7756, 0.5363], ["O", 0.1602, 0.043, 0.7018], ["O", 0.6927, 0.5328, 0.9564], ["O", 0.3899, 0.8768, 0.9895], ["O", 0.8113, 0.6223, 0.8209], ["Hf", 0.503, 0.9822, 0.5247], ["O", 0.5813, 0.679, 0.8188], ["O", 0.3273, 0.1423, 0.6482], ["O", 0.6452, 0.4391, 0.8095], ["O", 0.2979, 0.2612, 0.4835], ["O", 0.6948, 0.1227, 0.6256], ["Si", 0.2565, 0.7001, 0.6491], ["Si", 0.2819, 0.0746, 0.9144], ["Hf", 0.9506, 0.9485, 0.5978], ["O", 0.2297, 0.6778, 0.7784], ["O", 0.4051, 0.407, 0.4364], ["O", 0.0164, 0.3527, 0.5308], ["O", 0.926, 0.498, 0.6721], ["O", 0.1765, 0.0593, 0.5954], ["O", 0.7918, 0.611, 0.618], ["O", 0.0206, 0.7244, 0.9473], ["O", 0.8915, 0.9238, 0.4675], ["O", 0.6592, 0.5799, 0.7487], ["O", 0.5283, 0.758, 0.7161], ["O", 0.4966, 0.1592, 0.5185], ["Si", 0.1858, 0.3311, 0.9198], ["O", 0.7473, 0.0829, 0.8158], ["O", 0.5866, 0.2202, 0.7477], ["Si", 0.2534, 0.1897, 0.6074], ["O", 0.337, 0.6032, 0.8542], ["O", 0.3697, 0.9327, 0.6889], ["O", 0.619, 0.2362, 0.874], ["O", 0.4026, 0.6748, 0.6441], ["O", 0.7686, 0.6939, 0.4677], ["Hf", 0.6353, 0.2259, 0.8132], ["O", 0.7617, 0.8464, 0.8333], ["Si", 0.7664, 0.6474, 0.5155], ["O", 0.6856, 0.6804, 0.8915], ["Si", 0.0235, 0.4634, 0.7078], ["O", 0.9557, 0.4271, 0.8248], ["O", 0.5273, 0.9809, 0.7474], ["O", 0.9273, 0.1095, 0.6269], ["Si", 0.8136, 0.9099, 0.5113], ["O", 0.9336, 0.1098, 0.7481], ["O", 0.5904, 0.5941, 0.4328], ["Hf", 0.8287, 0.4739, 0.7878], ["O", 0.3566, 0.143, 0.7307], ["O", 0.2106, 0.7003, 0.6968], ["O", 0.5285, 0.2422, 0.9567], ["O", 0.8652, 0.5406, 0.5249], ["O", 0.9384, 0.9988, 0.8585], ["O", 0.0907, 0.8183, 0.8728], ["Si", 0.3969, 0.2678, 0.5227], ["O", 0.7883, 0.2921, 0.7751], ["Si", 0.7115, 0.7119, 0.8427], ["Si", 0.5014, 0.5368, 0.5454], ["O", 0.2638, 0.4597, 0.9228], ["O", 0.1551, 0.4226, 0.6905], ["O", 0.0468, 0.8143, 0.7422], ["O", 0.4738, 0.5782, 0.92], ["O", 0.8125, 0.2251, 0.6904], ["O", 0.5488, 0.9668, 0.5863], ["O", 0.5249, 0.5183, 0.5951], ["O", 0.1246, 0.9739, 0.807], ["O", 0.3279, 0.895, 0.5498], ["O", 0.2534, 0.7585, 0.4702], ["Si", 0.998, 0.4958, 0.5435], ["O", 0.4475, 0.9509, 0.4658], ["O", 0.8788, 0.0008, 0.5453], ["O", 0.8688, 0.8845, 0.9827], ["O", 0.0685, 0.5824, 0.8785], ["O", 0.9634, 0.4206, 0.4499], ["O", 0.9844, 0.4935, 0.5938], ["Si", 0.3331, 0.5817, 0.9044], ["O", 0.6708, 0.9419, 0.5062], ["O", 0.3709, 0.3783, 0.9963], ["O", 0.1801, 0.3154, 0.6199], ["O", 0.2462, 0.6931, 0.9214], ["O", 0.0353, 0.5783, 0.7398], ["Hf", 0.5853, 0.1108, 0.9161], ["Si", 0.8714, 0.4823, 0.6252], ["Si", 0.6431, 0.982, 0.6235], ["O", 0.109, 0.5883, 0.5311], ["Si", 0.6092, 0.6324, 0.9313], ["Si", 0.303, 0.067, 0.6918], ["O", 0.2243, 0.023, 0.9583]]}, "definitions": "The barrier for holes is the channel's valence edge less the insulator's, and that for electrons is the insulator's conduction edge less the channel's. By our own rule, the glass's valence edge passes over one filled level for every 20 anions, which in oxides usually puts it 0.2 to 0.7 eV under the highest, and with nitrogen can put it further. Its conduction edge passes over up to as many empty levels that are spread over fewer than ten atoms.", "run_times": ["r²SCAN and HSE06 on the channel's crystal in our DFT code (8 atoms): 26 s on 16 vCPUs (Intel Xeon).", "melt, quench and vibrations of the glass with PET-MAD, 6 runs (105 atoms): 878 to 936 s each on 4 vCPUs (Intel Xeon).", "r²SCAN relaxation of the glass in our DFT code, 6 runs (105 atoms): 92 to 231 s each on 16 vCPUs (AMD EPYC, Intel Xeon).", "levels of the glass in our DFT code, once with HSE06 and twice with dielectric-dependent PBE0, 6 runs (105 atoms): 227 to 608 s each on 16 vCPUs (AMD EPYC, Intel Xeon).", "melt and quench of the insulator on the channel with PET-MAD, 10 runs (224 atoms): 897 to 1,647 s each on 16 vCPUs (AMD EPYC).", "r²SCAN relaxation of the stack in our DFT code, 10 runs (224 atoms): 97 to 243 s each on 16 vCPUs (AMD EPYC, Intel Xeon)."]}